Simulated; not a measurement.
{"formula": "La2Pd3Cu", "space_group": "Pmm2", "property": "plasma frequency and Fermi velocity", "method": {"name": "r²SCAN", "program": "The DFT code and BoltzTraP2 26.3.1", "known_error": "In our tests on 28 metals, its plasma frequencies missed the measured ones by 13% in the median and were mostly too high, most of all in the magnets Fe and FeSn, at 1.7 and 2.6 times the measured."}, "notes": ["BoltzTraP2 interpolated the bands from 1716 irreducible k-points. The sums over the Fermi surface are at 300 K, without spin–orbit coupling. The plasma frequency is Drude's, unscreened. All electrons are taken to have one mean free path λ, which isn't calculated. Correlations that make electrons heavier are left out."], "values": {"plasma_frequency_eV": 3.47, "rms_fermi_velocity_1e5_m_per_s": 4.88, "resistivity_times_mean_free_path_1e-16_ohm_m2": 21.0, "lowest_plasma_frequency_eV": 3.18, "highest_plasma_frequency_eV": 3.7, "resistivity_times_mean_free_path_along_best_axis_1e-16_ohm_m2": 18.1, "resistivity_times_mean_free_path_along_worst_axis_1e-16_ohm_m2": 28.3}, "structure": {"cell": {"a": 3.844, "b": 4.409, "c": 7.819}, "sites": [["La", "1a", 0, 0, 0], ["La", "1b", 0, 0.5, 0.4861], ["Pd", "1c", 0.5, 0, 0.3361], ["Pd", "1c", 0.5, 0, 0.6777], ["Pd", "1d", 0.5, 0.5, 0.1389], ["Cu", "1d", 0.5, 0.5, 0.821]], "relaxed_in": "r²SCAN", "starting_structure": "a calculated one from the Alexandria database"}, "ground_state": {"method": "r²SCAN", "program": "dft", "energy_above_hull_meV_per_atom": 50, "magnetic_order": "none"}, "notes_on_the_results": {"notes": ["The plasma frequency is 3.70 eV along b, 3.53 along c and 3.18 along a, with a root mean square of 3.47. On their own k-mesh, these sums have 0.43 states per eV and atom at the Fermi level.", "The resistivity times λ is 18.1 × 10⁻¹⁶ Ω m² along b, 19.2 along c and 28.3 along a, with a harmonic mean of 21.0."]}, "run_times": {"this_property": ["r²SCAN single point with band energies (6 atoms, 336 k-points, bands at 105 k-points): 20 s on 4 vCPUs (AMD EPYC).", "r²SCAN single point with band energies, 7 runs (6 atoms, 336 k-points): from 13 s (bands at 272 k-points) to 26 s (bands at 858 k-points) on 16 vCPUs (AMD EPYC), summing to 2.0 min.", "BoltzTraP2, band interpolation and Boltzmann transport, 4 runs (6 atoms, 5 bands): from 5 s (105 irreducible k-points) to 26 s (1,716 irreducible k-points) on 4 vCPUs (AMD EPYC), summing to 47 s.", "Together these used 37 vCPU-minutes."]}}